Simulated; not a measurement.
{"formula": "Ca2GeO4", "space_group": "Fddd", "property": "phonon spectrum", "method": {"name": "harmonic phonons by finite displacements in r²SCAN", "program": "The DFT code for the forces and phonopy 4.13 for the interpolation, with our own scripts for the force constants and sums", "known_error": "In our tests of r²SCAN on insulators without moments, the highest optical frequency at Γ, without any longitudinal shift, was typically 1.3% from the measured one (91 crystals) and the entropy at 298 K 1.2% (62), with nine in ten within about 6 and 4%, but one soft polar mode was 30% too low."}, "notes": ["The force constants are from frozen waves at 5 distinct wavevectors, on a superlattice that is at least 11 Å across.", "The LO–TO splitting is from Born charges and ε∞ found by perturbation theory with r²SCAN.", "The optical frequencies at Γ are without the shift of the longitudinal modes.", "The sums over the modes are given whether or not the crystal survives to each temperature, and leave out anharmonicity and thermal expansion.", "An instability between the calculated wavevectors could be missed, as could a weak one to a uniform strain.", "The Debye temperature is that of a Debye spectrum with the same mean frequency, and can lie far from the usual one, which rests on the sound waves.", "The dispersion's lines are in the reciprocal axes of the conventional cell, and run from Γ up to the wave that doubles the primitive cell. A point with * is interpolated, which is least sure for the lowest branches, and can make a real mode imaginary. At ζ = 0 the longitudinal modes have their shift for that direction.", "Wavevectors q are in the reciprocal axes of the conventional cell. After ≡ comes the shortest equivalent one.", "The remaining notes are on the crystal's structure and ground state.", "The gap in r²SCAN is typically 20 to 30% too narrow, by our tests."], "structure": {"origin_choice": 2, "cell": {"a": 6.308, "b": 10.105, "c": 12.242}, "sites": [["Ca", "16f", 0.125, 0.4371, 0.125], ["Ge", "8a", 0.125, 0.125, 0.125], ["O", "32h", 0.0371, 0.2629, 0.447]], "relaxed_in": "r²SCAN", "starting_structure": "a calculated one from the Alexandria database"}, "values": {"has_imaginary_modes": false, "highest_frequency_cm-1": 795, "optical_frequencies_at_gamma_cm-1": [99, 116, 128, 146, 169, 182, 202, 203, 205, 207, 208, 219, 227, 239, 249, 259, 274, 289, 292, 314, 320, 326, 348, 355, 374, 390, 395, 414, 421, 460, 465, 682, 694, 707, 720, 729, 750, 754, 764], "highest_longitudinal_frequency_at_gamma_cm-1": 794, "frequencies_at_zone_boundary_cm-1": {"q = (0, 0, 1)": [60, 60, 89, 89, 149, 149, 162, 162, 202, 202, 205, 205, 228, 228, 239, 239, 248, 248, 255, 255, 272, 272, 312, 312, 331, 331, 358, 358, 395, 395, 447, 447, 485, 485, 706, 706, 735, 735, 742, 742, 762, 762], "q = (0, 1, 0)": [79, 79, 103, 103, 132, 132, 155, 155, 167, 167, 207, 207, 224, 224, 231, 231, 242, 242, 264, 264, 303, 303, 324, 324, 326, 326, 359, 359, 412, 412, 417, 417, 498, 498, 672, 672, 727, 727, 754, 754, 785, 785], "q = (1/2, 1/2, 1/2)": [93, 107, 108, 124, 125, 151, 151, 157, 172, 181, 189, 200, 215, 222, 231, 238, 250, 263, 264, 265, 280, 281, 306, 315, 329, 332, 356, 392, 395, 404, 428, 446, 463, 488, 686, 696, 713, 738, 739, 758, 761, 789], "q = (1, 0, 0) ≡ (0, 1, 1)": [113, 113, 124, 124, 145, 145, 164, 164, 180, 180, 186, 186, 224, 224, 247, 247, 256, 256, 265, 265, 267, 267, 311, 311, 350, 350, 383, 383, 387, 387, 412, 412, 493, 493, 681, 681, 738, 738, 758, 758, 772, 772]}, "dispersion_cm-1": {"(ζ, 0, 0)": {"ζ = 0": [0, 0, 0, 99, 116, 128, 147, 169, 182, 203, 205, 207, 208, 219, 227, 239, 243, 249, 259, 274, 289, 314, 320, 326, 332, 348, 374, 390, 395, 414, 418, 421, 460, 465, 682, 707, 720, 729, 750, 754, 764, 778], "ζ = 1/2*": [71, 87, 115, 138, 141, 155, 161, 161, 172, 177, 189, 199, 211, 212, 225, 242, 255, 265, 266, 266, 268, 295, 295, 322, 330, 339, 373, 388, 399, 402, 412, 448, 460, 475, 679, 704, 717, 734, 757, 759, 764, 775], "ζ = 1": [113, 113, 124, 124, 145, 145, 164, 164, 180, 180, 186, 186, 224, 224, 247, 247, 256, 256, 265, 265, 267, 267, 311, 311, 350, 350, 383, 383, 387, 387, 412, 412, 493, 493, 681, 681, 738, 738, 758, 758, 772, 772]}, "(0, ζ, 0)": {"ζ = 0": [0, 0, 0, 99, 116, 128, 146, 169, 182, 202, 203, 205, 207, 208, 227, 239, 249, 251, 259, 289, 292, 295, 314, 320, 326, 348, 355, 374, 390, 395, 421, 460, 465, 508, 682, 694, 707, 720, 750, 754, 764, 794], "ζ = 1/2*": [36, 56, 103, 112, 128, 143, 152, 154, 175, 178, 185, 193, 201, 220, 232, 239, 244, 250, 263, 284, 303, 306, 311, 317, 328, 345, 358, 365, 400, 405, 415, 428, 489, 504, 675, 683, 716, 727, 753, 759, 763, 795], "ζ = 1": [79, 79, 103, 103, 132, 132, 155, 155, 167, 167, 207, 207, 224, 224, 231, 231, 242, 242, 264, 264, 303, 303, 324, 324, 326, 326, 359, 359, 412, 412, 417, 417, 498, 498, 672, 672, 727, 727, 754, 754, 785, 785]}, "(0, 0, ζ)": {"ζ = 0": [0, 0, 0, 99, 116, 128, 146, 169, 182, 202, 204, 205, 207, 208, 219, 227, 249, 249, 259, 274, 289, 292, 315, 320, 326, 348, 355, 390, 395, 414, 421, 460, 465, 496, 694, 707, 720, 729, 750, 754, 761, 764], "ζ = 1/2*": [33, 49, 87, 105, 108, 139, 144, 168, 196, 197, 202, 213, 215, 222, 226, 232, 238, 246, 257, 266, 295, 300, 305, 309, 321, 346, 346, 384, 391, 408, 426, 458, 475, 493, 698, 708, 727, 729, 745, 756, 757, 764], "ζ = 1": [60, 60, 89, 89, 149, 149, 162, 162, 202, 202, 205, 205, 228, 228, 239, 239, 248, 248, 255, 255, 272, 272, 312, 312, 331, 331, 358, 358, 395, 395, 447, 447, 485, 485, 706, 706, 735, 735, 742, 742, 762, 762]}}, "density_of_states": {"bin_width_cm-1": 40, "percent_of_modes": [0, 2, 6, 9, 10, 10, 12, 8, 7, 6, 6, 3, 3, 0, 0, 0, 1, 5, 8, 5]}, "mean_frequency_cm-1": 352, "mean_frequency_by_element_cm-1": {"Ca": 224, "Ge": 297, "O": 430}, "debye_temperature_of_the_mean_frequency_K": 675, "widest_gap_cm-1": 162, "branch_groups": [{"branches": 34, "range_cm-1": [0, 508], "kinetic_energy_percent": {"O": 50, "Ca": 35, "Ge": 15}}, {"branches": 8, "range_cm-1": [670, 795], "kinetic_energy_percent": {"O": 86, "Ge": 13}}], "zero_point_energy_meV_per_atom": 65.5, "vibrational_free_energy_meV_per_atom": {"50 K": 65, "100 K": 64, "200 K": 55, "298 K": 38, "600 K": -49, "1000 K": -220}, "vibrational_entropy_J_per_K_mol_atoms": {"50 K": 1.0, "100 K": 4.5, "200 K": 12.7, "298 K": 19.7, "600 K": 34.7, "1000 K": 46.9}, "isochoric_heat_capacity_J_per_K_mol_atoms": {"50 K": 2.5, "100 K": 8.2, "200 K": 15.6, "298 K": 19.3, "600 K": 23.1, "1000 K": 24.2}, "isochoric_specific_heat_at_298_K_J_per_g_K": 0.622, "mean_on_site_force_constant_N_per_m": {"Ca": 135, "Ge": 593, "O": 219}, "rms_displacement_along_one_axis_at_298_K_Å": {"Ca": 0.083, "Ge": 0.07, "O": 0.092}, "rms_displacement_along_one_axis_at_0_K_Å": {"Ca": 0.047, "Ge": 0.036, "O": 0.059}, "rms_displacement_by_axis_at_298_K_Å": {"Ca": {"a": 0.082, "b": 0.087, "c": 0.079}, "Ge": {"a": 0.068, "b": 0.071, "c": 0.072}, "O": {"a": 0.093, "b": 0.091, "c": 0.092}}}, "ground_state": {"method": "r²SCAN", "program": "dft", "energy_above_hull_meV_per_atom": 26, "magnetic_order": "none"}, "notes_on_the_results": {"notes": ["The zone's boundary is listed only where a wave doubles the cell. The softest mode there has 37% of its kinetic energy on Ca, 35% on Ge and 28% on O, and moves the atoms mostly along b.", "The remaining notes are on the crystal's structure and ground state.", "The crystal lies 26 meV per atom above another structure of this formula, a measured one (COD 2104154) in space group Pnma."]}, "run_times": {"this_property": ["r²SCAN single point, 13 runs (14 atoms, 4×4×4 k-mesh): 16 to 25 s each on 4 vCPUs (AMD EPYC), summing to 4.4 min.", "r²SCAN single point, 39 runs (28 atoms, 32 k-points): 11 to 19 s each on 16 vCPUs (AMD EPYC), summing to 9.4 min.", "r²SCAN DFPT permittivity and Born charges with their ground state (14 atoms, 48 k-points, further k-points of its own for the field's response): 13 s on 16 vCPUs (AMD EPYC).", "phonopy, phonon spectrum and thermal properties from given force constants (14 atoms): 6 s on 4 vCPUs (AMD EPYC).", "phonopy, phonon density of states from given force constants (14 atoms): 4 s on 4 vCPUs (AMD EPYC).", "phonopy, phonon dispersion from given force constants (14 atoms): 2 s on 4 vCPUs (AMD EPYC).", "Together these used 2.9 vCPU-hours."]}}